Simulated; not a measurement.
{"formula": "Fe4RhAl5", "space_group": "Pmmm", "property": "magnetic ground state among collinear orders", "method": {"name": "r²SCAN", "program": "dft", "known_error": "On metals of V to Ni other than oxides and halides in our tests, it told rightly whether a magnet has a net moment or is an antiferromagnet in 82 of 96, made strong magnets' net moments 14% too large on average, and gave moments to 13 of 22 that have no magnetic order. Its competing phases and elements may have used one too. Put on one zero, their energies agreed within 0.13 meV per atom in nine of ten, but about one magnetic run in fifty ended in another state."}, "notes": ["The moments are spins alone, and a site's is that within a sphere whose radius is about 0.4 of its atom's shortest bond.", "A label such as Fe1 counts that element's sites, in the structure's order.", "r²SCAN puts the magnetic metals Cr, Fe and Co too low in energy beside many of their compounds, so one that has been made can seem unstable, most of all where that element is among its competing phases.", "Plain r²SCAN's moments in the antiferromagnetic metals that we tested were about right where the measured ones are large, but 1 to 2 μB too high where those are about 2 μB or less. Plain r²SCAN also gives moments, small or large, to many metals that have no magnetic order."], "caution": "Some of these results are doubtful; see the notes after them.", "structure": {"cell": {"a": 2.932, "b": 3.152, "c": 13.673}, "sites": [["Fe", "2q", 0, 0, 0.212], ["Fe", "2q", 0, 0, 0.3956], ["Rh", "1a", 0, 0, 0], ["Al", "1h", 0.5, 0.5, 0.5], ["Al", "2t", 0.5, 0.5, 0.1056], ["Al", "2t", 0.5, 0.5, 0.3022]], "relaxed_in": "r²SCAN", "starting_structure": "a calculated one from the Alexandria database"}, "values": {"magnetic_order": "antiferromagnetic", "kind_of_order_is_decided_in_this_method": true, "net_moment_μB_per_formula_unit": 0.0, "site_moments_μB": {"Fe1": [2.08, -2.08], "Fe2": [2.18, -2.18]}, "list_of_orders": [{"order": "the ground state's order (spins opposed in none of the Fe1–Fe2 pairs at 2.51 Å, all of the Fe2–Fe2 pairs at 2.86 Å, half of the Fe1–Fe1 pairs at 3.04 Å and all at 5.80 Å)", "energy_meV_per_magnetic_atom": -66}, {"order": "spins opposed in none of the Fe1–Fe2 pairs at 2.51 Å, all of the Fe2–Fe2 pairs at 2.86 Å, half of the Fe1–Fe1 pairs at 3.04 Å and none at 5.80 Å", "energy_meV_per_magnetic_atom": -61}, {"order": "spins opposed in none of the Fe1–Fe2 pairs at 2.51 Å, none of the Fe2–Fe2 pairs at 2.86 Å, all of the Fe1–Fe1 pairs at 3.04 Å and none at 5.80 Å", "energy_meV_per_magnetic_atom": -52}, {"order": "parallel spins", "energy_meV_per_magnetic_atom": 0}, {"order": "spins opposed in all of the Fe1–Fe2 pairs at 2.51 Å, all of the Fe2–Fe2 pairs at 2.86 Å, none of the Fe1–Fe1 pairs at 3.04 Å and all at 5.80 Å", "energy_meV_per_magnetic_atom": 122}]}, "ground_state": {"method": "r²SCAN", "program": "dft", "energy_above_hull_meV_per_atom": 46}, "notes_on_the_results": {"notes": ["By their coarse meshes of k-points, the list's energies can be several meV off.", "The crystal's relaxation began in space group P4/mmm with 10 atoms in the primitive cell, and didn't keep that symmetry.", "Spins are parallel out to 2.51 Å, and opposed in all of the Fe2–Fe2 pairs at 2.86 Å and in all of the Fe1–Fe1 pairs at 2.93 Å.", "This is the lowest state found from 41 collinear starts. The list's distances and energies, per Fe, are from rougher runs with fewer k-points, on one structure from earlier in the search, far from the final one. With the two compared states relaxed and with the full k-points, this state lies 81 meV per Fe below parallel spins. The list leaves out further states, from −35 up."]}}